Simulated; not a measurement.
{"formula": "Sc4NiRh2Ga", "space_group": "R-3m", "property": "optical response and colour of a metal", "method": {"name": "r²SCAN", "program": "dft", "known_error": "In our tests on 21 metals, its reflectance near 633 nm missed the measured one by 4 percentage points in the median, but by 19 to 28 in copper, TiN and AuAl₂, and in an earlier test by 38 in VN."}, "notes": ["The spectrum is that of independent particles, without local fields or spin–orbit coupling. The free electrons' damping isn't calculated, but taken as 0.1 eV. The transitions between bands are smeared by 0.1 eV, and their lifetimes, which would smooth peaks and dips, are left out.", "A reflectance is a flat surface's at normal incidence, and the colour is that of its mirror reflection in daylight. They and ε are means over polarisations. The film is free-standing and has that mean ε, and the sunlight is AM1.5G. The sphere is far smaller than the wavelength, and a value for a range is a mean over photon energy. The dip is the lowest clear local minimum from 390 to 750 nm, and its place is only rough.", "The lowest plasmon is taken as the first energy at which ε₁ rises through zero with an ε₂ under 2, or under 5 if that zero is sharp. The strongest peak of energy loss can lie far higher. Over 8 eV ε₁ often grazes zero, so the plasmon can be many eV wide, and another zero could have counted. Its energy hasn't been tested against measurement."], "values": {"unscreened_plasma_energy_of_free_electrons_eV": 4.93, "least_unscreened_plasma_energy_over_polarisations_eV": 4.73, "polarisation_of_plasmon_and_onset": "none, as they are those of the mean ε", "lowest_plasmon_eV": 13.4, "interband_onset_eV": null, "reflectance_percent": {"450 nm": 33, "550 nm": 31, "633 nm": 40, "650 nm": 44}, "permittivity_at_633_nm": {"ε1": -1.2, "ε2": 6.7}, "dip_in_reflectance": {"wavelength_nm": 550, "reflectance_percent": 31}, "interband_ε2": {"0.5 eV": 74, "0.75 eV": 45, "1 eV": 22, "1.25 eV": 12, "1.5 eV": 8.1, "2 eV": 6.5, "3 eV": 10, "5 eV": 12}, "plasmonic_quality_−ε1/ε2_at_633_nm": 0.18, "colour_CIELAB": {"L*": 64, "a*": 7, "b*": 0, "C*": 7}, "sunlight_absorbed_by_an_opaque_piece_percent": 41, "daylight_through_a_10_nm_film_percent": 51, "width_of_hyperbolic_range_eV": 0.0, "absorption_of_a_small_sphere_in_water_um2_per_um3": {"400 to 700 nm": 20, "700 to 1350 nm": 8.1}, "mean_interband_ε2_from_800_to_2500_nm": 29}, "structure": {"cell": {"a": 4.568, "c": 22.493}, "sites": [["Sc", "6c", 0, 0, 0.1209], ["Sc", "6c", 0, 0, 0.3718], ["Ni", "3a", 0, 0, 0], ["Rh", "6c", 0, 0, 0.2504], ["Ga", "3b", 0, 0, 0.5]], "relaxed_in": "r²SCAN", "starting_structure": "a calculated one from the Alexandria database"}, "ground_state": {"method": "r²SCAN", "program": "dft", "energy_above_hull_meV_per_atom": 57, "magnetic_order": "none"}, "notes_on_the_results": {"notes": ["The free electrons' plasma energy is 4.93 eV (5.0 across c and 4.7 along c). The mean ε₁ first rises through zero at 2.05 eV, but with an ε₂ of 6.8 that is too damped to count as a plasmon. The lowest zero that is sharp, or has little loss, is the plasmon at 13.40 eV.", "Up to 8 eV, the mean ε₂ of the transitions between bands has a local peak of 17 at 3.6 eV. It is already over 1 at 0.3 eV, the lowest energy that is looked at, so no onset is given. A clear window, in which it stays under 1 just above the plasmon, is looked for only where the plasmon lies under 5 eV.", "Between 0.5 and 5 eV, a small sphere of it in water absorbs with its most prominent peak at 1.87 eV, where its cross-section for each volume is 30 μm² per μm³ and ε is −2.6 + 6.5i. By 5 eV that cross-section has risen further, to 45. The sphere's plasmon needs ε₁ near −3.5 and a small ε₂.", "From 4.19 eV to 4.40 eV, ε₁ is negative for one polarisation and positive for another. But to count as hyperbolic it has to be larger in size than ε₂ in both, and no such range is 0.05 eV wide. Within that stretch it comes nearest at 4.26 eV, where ε is 0.84 + 13i across c and −0.97 + 14i along c."]}, "run_times": {"this_property": ["r²SCAN single point with independent-particle optics (8 atoms, 500 k-points, 132 bands, k·p interpolation between the k-points): 87 s on 4 vCPUs (AMD EPYC)."]}}